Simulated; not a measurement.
{"formula": "Na2PdPtO4", "space_group": "P2/m", "property": "effective masses", "method": {"name": "r²SCAN without spin–orbit coupling or phonons, as the bare bands' conductivity masses, averaged over each edge's carriers at 300 K", "program": "The DFT code and BoltzTraP2 26.3.1"}, "notes": ["A carrier's mass is the harmonic mean over directions.", "The distance to the next band is the least at one k-point, among the states within 0.1 eV of the edge.", "Coordinates of k are in the reciprocal axes of the conventional cell.", "The remaining notes are on the crystal's structure and ground state.", "In our tests on compounds of Rh, Ir, Pd, Pt or Au with oxygen or a halogen, the gap in r²SCAN was typically 30 to 50% narrower than HSE06's, which may itself be too wide."], "caution": "Some of these results are doubtful; see the notes after them.", "structure": {"cell": {"a": 5.859, "b": 3.043, "c": 5.995, "beta": 116.22}, "sites": [["Na", "1a", 0, 0, 0], ["Na", "1h", 0.5, 0.5, 0.5], ["Pd", "1c", 0, 0, 0.5], ["Pt", "1e", 0.5, 0.5, 0], ["O", "2m", 0.431, 0, 0.1861], ["O", "2n", 0.1237, 0.5, 0.754]], "relaxed_in": "r²SCAN", "starting_structure": "a calculated one from the Alexandria database"}, "values": {"electron_mass_mₑ": 1.5, "electron_masses_by_direction_mₑ": {"along b": 1.1, "at 7° from [101]": 1.1, "at 9° from [10−1]": 6.1}, "electron_density_of_states_mass_mₑ": 3.0, "effective_density_of_conduction_states_at_300_K_per_cm3": 1.3e+20, "conduction_bottom_at": "near k = (0, 0.31, 0.5)", "distance_to_the_next_conduction_band_eV": 0.95, "hole_mass_mₑ": 3.7, "hole_masses_by_direction_mₑ": {"along b": 2.5, "at 10° from [101]": 3.2, "at 8° from [10−1]": 8.9}, "hole_density_of_states_mass_mₑ": 5.5, "effective_density_of_valence_states_at_300_K_per_cm3": 3.3e+20, "valence_top_at": "near k = (0.5, 0, −0.29)", "distance_to_the_next_valence_band_eV": 0.44}, "ground_state": {"method": "r²SCAN", "program": "dft", "energy_above_hull_meV_per_atom": 32, "magnetic_order": "none"}, "notes_on_the_results": {"notes": ["The gap of these bands, 1.27 eV, is well under HSE06's with spin–orbit coupling, 2.76, so their edges may be other states than the real ones, or have other shapes."], "on_the_method": {"known_error": "We have no test on bands as narrow as its holes', whose masses depend strongly on the functional, and whose real carriers often hop as small polarons."}}, "run_times": {"this_property": ["r²SCAN single point with band energies, 3 runs (8 atoms, 100 k-points): from 6 s (bands at 2 k-points) to 14 s (bands at 251 k-points) on 4 vCPUs (Intel Xeon), summing to 34 s.", "r²SCAN single point with band energies, 3 runs (8 atoms, 100 k-points): from 7 s (bands at 320 k-points) to 9 s (bands at 289 k-points) on 16 vCPUs (Intel Xeon), summing to 24 s.", "BoltzTraP2, band interpolation and Boltzmann transport (8 atoms, 3 bands, 660 irreducible k-points): 19 s on 4 vCPUs (Intel Xeon).", "Together these used 9.9 vCPU-minutes."]}}